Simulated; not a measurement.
{"formula": "CaCo4(TeO3)4Cl2", "space_group": "C2/c", "property": "a calculation that gave no result", "of": {"calculation": "the peeling of one layer"}, "method": {"name": "the peeling of one layer, for the crystal as relaxed in r²SCAN+U+rVV10 (U = 2.3 eV on Co)", "program": "The DFT code for the ground state"}, "notes": ["The remaining notes are on the crystal's structure and ground state.", "In our tests on oxides, the gap in r²SCAN with a U missed measured ones by 0.5 eV on average, and was about as often too wide as too narrow.", "r²SCAN+U+rVV10 can choose the wrong magnetic order, or give one to a crystal that really has none."], "caution": "Some of these results are doubtful; see the notes after them.", "structure": {"cell": {"a": 19.449, "b": 5.307, "c": 16.831, "beta": 124.7}, "sites": [["Ca", "4e", 0, 0.2291, 0.25], ["Co", "8f", 0.001, 0.274, 0.6134], ["Co", "8f", 0.0975, 0.2869, 0.4854], ["Te", "8f", 0.1266, 0.1925, 0.14], ["Te", "8f", 0.1529, 0.1981, 0.8789], ["Cl", "8f", 0.2463, 0.1866, 0.6073], ["O", "8f", 0.0378, 0.3491, 0.1369], ["O", "8f", 0.0729, 0.1105, 0.5756], ["O", "8f", 0.0827, 0.0079, 0.397], ["O", "8f", 0.0858, 0.4719, 0.8643], ["O", "8f", 0.0942, 0.1079, 0.7486], ["O", "8f", 0.1011, 0.3597, 0.0277]], "relaxed_in": "r²SCAN+U+rVV10 (U = 2.3 eV on Co)", "starting_structure": "a measured one from the Crystallography Open Database"}, "ground_state": {"method": "r²SCAN+U+rVV10", "program": "dft", "energy_above_hull_meV_per_atom": 2, "magnetic_order": "ferrimagnetic"}, "notes_on_the_results": {"notes": ["Those differ slightly, which adds to the error of any difference between the runs, and can by itself fail a check.", "One of the crystal's layers was to be taken out into vacuum, but its electrons with a U went into other orbitals than they fill in the crystal.", "The remaining notes are on the crystal's structure and ground state.", "Its opposed Co moments are equal, as in an antiferromagnet, and it counts as ferrimagnetic only because no symmetry relates their sites."]}, "run_times": {"this_calculation": ["r²SCAN+U+rVV10 single point (46 atoms, 40 k-points, spin-polarised): 4.4 min on 4 vCPUs (Intel Xeon Platinum 8175M).", "r²SCAN+U+rVV10 single point (46 atoms, 10 k-points, spin-polarised, cell with vacuum): 2.0 min on 16 vCPUs (AMD EPYC).", "r²SCAN+U+rVV10 relaxation in a fixed cell (46 atoms, 10 k-points, spin-polarised, cell with vacuum, 9 steps): 4.9 min on 16 vCPUs (AMD EPYC).", "r²SCAN+U+rVV10 relaxation in a fixed cell (46 atoms, 10 k-points, spin-polarised, cell with vacuum, 12 steps): 8.1 min on one H100 GPU.", "Together these used 2.1 vCPU-hours and 8.1 min of an H100."]}}